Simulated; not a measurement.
{"formula": "CeNi5Si2", "space_group": "Immm", "property": "magnetic ground state among collinear orders", "method": {"name": "r²SCAN", "program": "dft", "known_error": "On compounds of Ce, Yb and the actinides in our tests, it told rightly whether a magnet has a net moment or is an antiferromagnet in 29 of 41, and gave moments to 30 of 43 that have no magnetic order. Its competing phases and elements may have used any of our builds. Put on one zero, their energies agreed within 0.13 meV per atom in nine of ten, but about one magnetic run in fifty ended in another state."}, "notes": ["The moments are spins alone, and a site's is that within a sphere whose radius is about 0.4 of its atom's shortest bond.", "r²SCAN leaves the 4f electron of trivalent Ce at the Fermi level, which can make an insulator a metal. A partly filled 4f shell has several states in r²SCAN, and a calculation can end in one that is up to 0.1 eV per atom above the lowest.", "r²SCAN can give a metal moments that are too large, or that the real one lacks, and can choose the wrong order.", "The moment on Ce is the spin alone, without the orbital moment, which opposes the spin and is usually larger."], "caution": "Some of these results are doubtful; see the notes after them.", "structure": {"cell": {"a": 3.643, "b": 6.484, "c": 9.129}, "sites": [["Ce", "2a", 0, 0, 0], ["Ni", "2d", 0.5, 0, 0.5], ["Ni", "8l", 0, 0.1876, 0.3509], ["Si", "4j", 0.5, 0, 0.2585]], "relaxed_in": "r²SCAN", "starting_structure": "a calculated one from the Alexandria database"}, "values": {"magnetic_order": "antiferromagnetic", "kind_of_order_is_decided_in_this_method": true, "net_moment_μB_per_formula_unit": 0.0, "site_moments_μB": {"Ce": [0.67, -0.67]}, "list_of_orders": [{"order": "the ground state's order (spins opposed in all of the Ce–Ce pairs at 3.64 Å, half at 5.89 Å and all at 6.48 Å)", "energy_meV_per_magnetic_atom": -10.2}, {"order": "spins opposed in all of the Ce–Ce pairs at 3.64 Å, half at 5.89 Å and none at 6.48 Å", "energy_meV_per_magnetic_atom": -6.4}, {"order": "spins opposed in half of the Ce–Ce pairs at 3.64 Å, 3/4 at 5.89 Å and half at 6.48 Å", "energy_meV_per_magnetic_atom": -1.3}, {"order": "spins opposed in half of the Ce–Ce pairs at 3.64 Å, 1/4 at 5.89 Å and none at 6.48 Å", "energy_meV_per_magnetic_atom": -1.0}, {"order": "parallel spins", "energy_meV_per_magnetic_atom": 0}]}, "ground_state": {"method": "r²SCAN", "program": "dft", "energy_above_hull_meV_per_atom": 59}, "notes_on_the_results": {"notes": ["By their coarse meshes of k-points, the list's energies can be several meV off.", "Spins are opposed in all of the Ce–Ce pairs at 3.64 Å. The spins form alternating (110) layers, 3.2 Å apart.", "This is the lowest state found from eight collinear starts. The list's distances and energies, per Ce, are from rougher runs with fewer k-points, on the structure relaxed from parallel spins. With the full k-points, and relaxed only where that promised a gain, this state lies 7.6 meV per Ce below parallel spins. Relaxing this order promised next to no gain, so its structure is the one to which the parallel start relaxed. The list leaves out further states, from +2.6 up."]}}